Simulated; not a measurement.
{"material": "amorphous SiO₂/largely crystalline HfO₂ with an oxide layer of 75% Ge and 25% In", "family": "dipole layers between amorphous silica and largely crystalline hafnia", "design": {"dopant": "In", "codopant": "Ge", "share": 75}, "added_cations_1e14_per_cm2": {"Ge": 5.44, "In": 1.81}, "method": "Learned potentials made this structure. NEP89 quenched the two films, and PET-MAD relaxed them, and then, with every mass set to 25 u, melted the middle of the stack at 5000 K, held it at 3200 K for 4.5 ps, cooled it to 1400 K in 9 ps and then to 100 K, and relaxed it. r²SCAN at 500 eV (PAW, Γ point, dipole correction) then relaxed it for up to 12 steps, towards 0.12 eV/Å. Atoms tagged 0 stayed where the potentials put them, and those tagged 2 moved as one body. The undoped stacks' and crystalline oxides' values were calculated beforehand in the DFT code, with the same PAW files. A threshold shift is the vacuum step of a blank, which is the same stack with a layer of HfO₂, less this stack's.", "check_against_measurements": "This method missed its check: for six elements, differences between mean shifts were 0.32 V off, where 0.25 was allowed and predicting no change gives 0.44. That supports a large change's direction, and not its size. The other quantities are unchecked. No measured shift was compared for Ge. No measured shift was compared for In.", "limits": "There is no silicon channel, gate metal or fixed charge, and the layer was put at the interface by hand. The potentials have no explicit long-range electrostatics. PET-MAD's energies favour large dipoles more than r²SCAN's do, so it probably exaggerates differences between layers. The slab's free faces can set its gap. The melt's height is fixed by an assumed volume for each oxide, which the added thickness mostly repeats.", "note": "This is one small glass. Its step scatters from glass to glass by 0.6 to 1.2 V, depending on the layer, so only the mean of many is a prediction. A state's shares are as the DFT code divides it among the atoms, and another division would give other shares.", "zero_of_the_shifts": "The blank only adds HfO₂ to HfO₂, which should shift nothing, yet its vacuum step lies 0.26 ± 0.05 V from that of the stack with no layer, for an unknown cause. So the zero of these shifts is unsure by about that much, and those from the blank were mostly more negative than the measured ones. This layer's mean shift is negative from the blank and positive from the stack with no layer, so the calculation doesn't show which way it moves a threshold.", "threshold_shift_of_all_cells_V": {"mean": -0.107, "standard_error": 0.071, "cells": 124, "mean_from_the_stack_with_no_layer": 0.168}, "r2SCAN": {"vacuum_step_hafnia_less_silica_eV": -1.217, "slab_gap_eV": 2.519, "highest_filled_state_shares": {"Si": 0.0, "O": 0.95, "Hf": 0.04, "Ge": 0.0, "In": 0.01}, "lowest_empty_state_shares": {"Si": 0.0, "O": 0.46, "Hf": 0.04, "Ge": 0.03, "In": 0.46}, "threshold_shift_V": -0.578, "largest_force_left_eV_per_angstrom": 0.041, "dopants": {"Ge": {"effective_coordination_number": 4.02, "oxygen_bond_angstrom": 1.765, "share_of_its_oxygens_on_Si": 0.25, "share_of_its_oxygens_on_Hf": 0.55}, "In": {"effective_coordination_number": 4.9, "oxygen_bond_angstrom": 2.132, "share_of_its_oxygens_on_Si": 0.0, "share_of_its_oxygens_on_Hf": 1.0}}, "Si_O_Si_bridges": 45, "oxygens_on_one_Si": 6, "O_O_bonds": 0}, "structure_from_the_learned_potentials": {"cell_angstrom": [10.5, 10.5, 29.0], "elements": "Si O O Si O O Si O O O O O O O O O O O Si Si O Si O O O O Si Si O O Si O O Si Si O Si O Si Si O O O O Si Si O O O O O O O Si Si O O O Si Si Si O O Si O O O Si O O O Si O O O O Hf O O O O Hf O O O O Hf O O O O O O Hf O Hf O O Hf O O O O Hf Hf Hf Hf Hf O Hf Hf Hf Hf O Hf Hf Hf O Hf O O O O Hf O Hf O O O O O O O O O O Hf O O Hf O Hf O O Ge O O In O O O Ge Ge O O In O O O O Ge O O Ge O Ge O", "tags": "00100110100011011001000010011011101100100111100001101101110010010111010111121121111211222212122221221222112121112122112211122111221212221122211211111111111111111111111", "positions_angstrom": [[9.808, 4.388, 6.042], [6.827, 3.411, 7.836], [9.823, 6.915, 12.211], [0.954, 9.727, 6.49], [6.502, 7.398, 5.494], [5.084, 7.042, 9.816], [2.945, 4.494, 9.222], [2.878, 5.903, 8.398], [8.608, 8.007, 9.734], [0.759, 0.532, 5.504], [5.803, 4.938, 6.046], [9.678, 7.114, 7.498], [4.866, 6.139, 12.126], [9.807, 4.929, 16.597], [9.866, 4.404, 7.657], [2.913, 8.309, 9.092], [6.118, 2.868, 15.69], [4.779, 7.23, 7.331], [6.358, 0.833, 6.478], [8.359, 0.372, 12.672], [8.28, 4.0, 5.648], [10.03, 7.358, 5.934], [0.396, 3.266, 5.549], [7.738, 0.859, 7.376], [6.141, 4.717, 10.102], [0.888, 8.255, 5.808], [6.811, 3.658, 6.24], [9.462, 9.265, 10.351], [2.339, 7.132, 11.355], [4.859, 0.7, 7.194], [10.344, 4.211, 9.205], [5.041, 5.008, 14.776], [5.915, 2.974, 12.759], [3.263, 0.778, 7.628], [5.836, 3.488, 9.127], [3.157, 4.718, 10.837], [3.914, 7.117, 8.674], [10.159, 9.804, 7.512], [5.877, 1.78, 11.634], [6.037, 6.415, 6.689], [4.265, 3.652, 8.655], [8.869, 4.409, 12.216], [6.137, 2.227, 10.092], [1.45, 3.932, 9.063], [3.252, 5.929, 11.934], [0.844, 1.93, 6.354], [7.196, 6.24, 7.848], [6.655, 10.052, 5.496], [10.175, 5.834, 5.368], [0.692, 3.455, 12.798], [9.685, 5.532, 9.981], [2.39, 1.992, 6.917], [0.534, 8.853, 10.266], [3.096, 0.701, 10.874], [7.415, 8.677, 5.891], [8.99, 9.581, 11.876], [9.929, 3.038, 10.282], [3.155, 0.923, 9.26], [9.21, 0.554, 8.023], [8.287, 7.394, 8.266], [9.835, 3.113, 11.928], [6.299, 2.237, 5.633], [8.869, 8.301, 5.246], [2.092, 8.472, 10.486], [10.222, 1.77, 7.554], [7.392, 6.44, 11.381], [9.236, 1.72, 12.471], [5.897, 6.1, 10.867], [7.6, 8.695, 7.533], [9.091, 0.168, 9.588], [2.43, 9.941, 7.158], [8.911, 5.831, 11.414], [0.883, 2.379, 17.835], [6.959, 8.071, 19.654], [6.157, 5.537, 20.099], [6.276, 8.932, 23.742], [6.146, 3.528, 17.679], [2.866, 5.766, 20.099], [2.778, 8.935, 23.744], [8.14, 2.733, 17.867], [9.82, 7.701, 19.747], [9.916, 9.211, 18.402], [8.739, 7.84, 17.358], [4.522, 6.529, 21.74], [8.169, 0.005, 14.231], [1.29, 10.05, 18.34], [4.521, 2.532, 23.316], [9.774, 6.493, 23.701], [1.024, 9.254, 21.931], [2.774, 3.68, 23.754], [7.312, 5.419, 17.76], [6.272, 1.239, 23.687], [1.242, 7.537, 17.964], [2.775, 10.369, 22.211], [1.016, 1.284, 21.731], [6.276, 10.37, 22.214], [4.52, 1.279, 21.73], [3.436, 2.739, 14.006], [9.776, 10.374, 22.217], [9.776, 8.937, 23.749], [9.719, 5.176, 19.919], [4.525, 9.252, 21.925], [8.025, 1.283, 21.735], [4.526, 7.786, 23.321], [1.135, 1.256, 19.612], [7.988, 1.39, 19.512], [1.022, 2.532, 23.321], [8.045, 9.459, 15.902], [6.269, 3.68, 23.744], [0.902, 6.403, 19.689], [7.969, 6.496, 19.518], [9.916, 3.651, 18.28], [8.027, 7.786, 23.321], [4.26, 10.231, 18.131], [6.272, 5.12, 22.22], [2.773, 5.121, 22.226], [6.01, 9.206, 18.42], [8.009, 10.328, 17.969], [1.025, 7.788, 23.326], [9.772, 1.241, 23.692], [6.271, 8.888, 16.469], [2.805, 0.134, 20.205], [2.989, 6.982, 16.026], [9.774, 5.123, 22.227], [8.028, 6.532, 21.739], [1.098, 6.029, 16.497], [9.766, 2.434, 19.873], [6.216, 0.117, 19.986], [8.025, 4.006, 21.934], [8.028, 9.254, 21.928], [9.741, 10.48, 19.991], [2.775, 6.493, 23.697], [4.393, 7.713, 18.693], [2.77, 1.238, 23.682], [1.024, 4.007, 21.939], [6.278, 6.49, 23.692], [2.829, 8.94, 17.54], [1.177, 4.949, 18.296], [4.52, 4.003, 21.929], [8.023, 2.534, 23.321], [9.772, 3.683, 23.753], [4.408, 1.341, 19.55], [2.731, 2.582, 19.711], [1.02, 6.534, 21.743], [9.942, 7.702, 13.743], [1.08, 1.261, 14.452], [2.814, 9.669, 11.265], [2.797, 3.561, 17.837], [0.237, 6.693, 14.892], [6.919, 0.631, 12.009], [4.443, 1.088, 11.639], [1.903, 2.255, 13.26], [3.442, 5.63, 14.993], [8.347, 7.731, 14.637], [6.247, 2.562, 19.499], [8.302, 6.221, 16.127], [2.68, 5.658, 13.414], [2.358, 4.514, 15.912], [0.401, 9.158, 13.679], [1.966, 1.578, 11.631], [0.894, 10.145, 15.07], [2.392, 9.652, 15.788], [4.462, 2.327, 17.713], [5.133, 3.256, 14.313], [4.535, 4.895, 18.145], [4.535, 6.109, 19.49], [10.103, 9.856, 16.26]]}, "structure_after_r2SCAN": {"cell_angstrom": [10.5, 10.5, 29.0], "elements": "Si O O Si O O Si O O O O O O O O O O O Si Si O Si O O O O Si Si O O Si O O Si Si O Si O Si Si O O O O Si Si O O O O O O O Si Si O O O Si Si Si O O Si O O O Si O O O Si O O O O Hf O O O O Hf O O O O Hf O O O O O O Hf O Hf O O Hf O O O O Hf Hf Hf Hf Hf O Hf Hf Hf Hf O Hf Hf Hf O Hf O O O O Hf O Hf O O O O O O O O O O Hf O O Hf O Hf O O Ge O O In O O O Ge Ge O O In O O O O Ge O O Ge O Ge O", "tags": "00100110100011011001000010011011101100100111100001101101110010010111010111121121111211222212122221221222112121112122112211122111221212221122211211111111111111111111111", "positions_angstrom": [[9.808, 4.388, 6.042], [6.827, 3.411, 7.836], [9.873, 6.8, 12.034], [0.954, 9.727, 6.49], [6.502, 7.398, 5.494], [5.086, 6.985, 9.804], [2.937, 4.479, 9.193], [2.878, 5.903, 8.398], [8.58, 7.986, 9.732], [0.759, 0.532, 5.504], [5.803, 4.938, 6.046], [9.678, 7.114, 7.498], [4.845, 6.097, 12.111], [9.67, 4.506, 16.297], [9.866, 4.404, 7.657], [2.937, 8.318, 9.094], [6.056, 2.518, 15.501], [4.779, 7.23, 7.331], [6.358, 0.833, 6.478], [8.308, 0.28, 12.587], [8.28, 4.0, 5.648], [10.03, 7.358, 5.934], [0.396, 3.266, 5.549], [7.738, 0.859, 7.376], [6.147, 4.647, 10.132], [0.888, 8.255, 5.808], [6.811, 3.658, 6.24], [9.468, 9.226, 10.316], [2.332, 7.072, 11.307], [4.859, 0.7, 7.194], [10.34, 4.151, 9.184], [5.035, 4.755, 14.651], [5.922, 2.841, 12.624], [3.263, 0.778, 7.628], [5.826, 3.461, 9.112], [3.152, 4.664, 10.801], [3.914, 7.117, 8.674], [10.159, 9.804, 7.512], [5.865, 1.649, 11.507], [6.037, 6.415, 6.689], [4.265, 3.652, 8.655], [8.833, 4.331, 12.175], [6.095, 2.136, 9.981], [1.448, 3.909, 9.025], [3.238, 5.869, 11.89], [0.844, 1.93, 6.354], [7.196, 6.24, 7.848], [6.655, 10.052, 5.496], [10.175, 5.834, 5.368], [0.63, 3.334, 12.828], [9.605, 5.445, 9.907], [2.39, 1.992, 6.917], [0.522, 8.785, 10.187], [3.062, 0.638, 10.845], [7.415, 8.677, 5.891], [9.017, 9.51, 11.841], [9.956, 2.974, 10.269], [3.144, 0.891, 9.245], [9.21, 0.554, 8.023], [8.287, 7.394, 8.266], [9.8, 3.03, 11.912], [6.299, 2.237, 5.633], [8.869, 8.301, 5.246], [2.069, 8.424, 10.467], [10.222, 1.77, 7.554], [7.38, 6.392, 11.368], [9.167, 1.646, 12.429], [5.886, 6.048, 10.866], [7.6, 8.695, 7.533], [9.104, 0.148, 9.581], [2.43, 9.941, 7.158], [8.877, 5.737, 11.346], [0.777, 1.864, 17.499], [6.882, 7.511, 19.298], [6.011, 4.939, 19.774], [6.13, 8.326, 23.42], [6.024, 3.091, 17.484], [2.709, 5.204, 19.786], [2.631, 8.328, 23.422], [7.99, 2.245, 17.607], [9.642, 7.115, 19.422], [9.785, 8.668, 18.111], [8.633, 7.446, 16.955], [4.376, 5.923, 21.418], [8.037, -0.123, 14.114], [1.129, 9.534, 18.048], [4.374, 1.925, 22.994], [9.628, 5.887, 23.379], [0.878, 8.647, 21.609], [2.628, 3.073, 23.432], [7.2, 4.969, 17.438], [6.125, 0.632, 23.365], [1.066, 7.048, 17.705], [2.628, 9.762, 21.889], [0.87, 0.677, 21.409], [6.13, 9.763, 21.892], [4.374, 0.672, 21.408], [3.419, 2.497, 13.88], [9.629, 9.767, 21.895], [9.63, 8.33, 23.427], [9.578, 4.59, 19.601], [4.379, 8.645, 21.603], [7.878, 0.676, 21.413], [4.38, 7.179, 22.999], [1.005, 0.714, 19.292], [7.855, 0.854, 19.22], [0.875, 1.925, 22.999], [7.9, 9.128, 15.646], [6.123, 3.074, 23.422], [0.739, 5.847, 19.383], [7.83, 5.904, 19.243], [9.789, 3.11, 17.937], [7.881, 7.179, 22.999], [4.165, 9.73, 17.814], [6.126, 4.513, 21.898], [2.627, 4.514, 21.904], [5.888, 8.666, 18.122], [7.868, 9.851, 17.698], [0.879, 7.181, 23.004], [9.626, 0.634, 23.37], [6.148, 8.442, 16.16], [2.675, -0.452, 19.876], [2.906, 6.669, 15.935], [9.628, 4.517, 21.905], [7.881, 5.925, 21.417], [0.947, 5.578, 16.224], [9.665, 1.876, 19.528], [6.082, -0.451, 19.69], [7.879, 3.399, 21.612], [7.882, 8.648, 21.606], [9.587, 9.915, 19.705], [2.628, 5.886, 23.375], [4.272, 7.226, 18.486], [2.624, 0.632, 23.36], [0.877, 3.4, 21.617], [6.131, 5.883, 23.37], [2.709, 8.452, 17.277], [1.035, 4.426, 17.977], [4.373, 3.396, 21.607], [7.876, 1.927, 22.999], [9.625, 3.076, 23.431], [4.286, 0.79, 19.241], [2.594, 2.022, 19.409], [0.874, 5.928, 21.421], [9.906, 7.528, 13.59], [1.03, 1.05, 14.36], [2.738, 9.627, 11.276], [2.674, 3.066, 17.548], [0.117, 6.416, 14.7], [6.916, 0.494, 11.818], [4.434, 0.963, 11.579], [1.836, 2.104, 13.215], [3.438, 5.368, 14.897], [8.257, 7.482, 14.326], [6.114, 2.013, 19.25], [8.169, 5.83, 15.784], [2.655, 5.523, 13.341], [2.319, 4.18, 15.66], [0.428, 8.929, 13.518], [1.936, 1.55, 11.55], [0.832, 9.908, 14.931], [2.322, 9.345, 15.594], [4.356, 1.862, 17.448], [5.098, 3.011, 14.163], [4.382, 4.446, 17.837], [4.382, 5.601, 19.233], [9.979, 9.529, 16.012]]}, "run_times": ["melt and quench of 2 cells with the learned potential PET-MAD, 64 runs (167 atoms): 2,345 to 8,513 s each on 4 vCPUs (AMD EPYC, Intel Xeon).", "r²SCAN relaxation, 126 runs (167 atoms): 116 to 744 s each on 16 vCPUs (AMD EPYC, Intel Xeon).", "HSE06 single point, 4 runs (167 atoms): 436 to 985 s each on 16 vCPUs (AMD EPYC, Intel Xeon).", "r²SCAN relaxation (167 atoms): 988 s on 16 vCPUs (Intel Xeon)."]}